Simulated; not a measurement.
{"formula": "Mg2In3Sn2", "space_group": "P-1", "property": "relaxed structure and formation energy", "method": {"name": "r²SCAN", "program": "dft", "known_error": "On alloys and other crystals with few anions or none in our tests, it missed measured formation enthalpies by 0.05 eV per atom and volumes by 1.5% on average. Its competing phases and elements may have used any of our builds. Put on one zero, their energies agreed within 0.13 meV per atom in nine of ten, but about one magnetic run in fifty ended in another state."}, "notes": ["A learned potential took the relaxation's first steps, and DFT finished it. No distortion of lower symmetry was looked for, except any that an order of spins or orbitals brings, so the crystal may be unstable against one.", "The values with spin–orbit coupling rest on a further run, with no atom moved. All the others leave it out.", "The hull is built from a list of measured and predicted phases of these elements, in the same method. Most of those were relaxed by a learned potential and then loosely by DFT, which in a few left the potential's cell as it was.", "The states at the Fermi level are averaged over about 0.1 eV.", "A label such as In1 counts that element's sites, in the structure's order.", "The formation energy is relative to hcp Mg, tetragonal In and grey Sn.", "Our list of phases has no other structure of this formula, so none was compared.", "r²SCAN puts grey tin, the reference for Sn, about 0.1 eV per atom too far below white tin, the metal (against the real difference in Mehl et al., arXiv:2010.07168). So a metal's formation energy can be about 0.1 eV too high for each Sn atom, as our fit to measured intermetallics also finds, with a wide scatter. That changes its energy above the hull only where elemental Sn is a competing phase."], "structure": {"cell": {"a": 5.638, "b": 5.598, "c": 5.788, "alpha": 101.46, "beta": 99.51, "gamma": 98.37}, "sites": [["Mg", "2i", 0.4272, 0.8455, 0.7167], ["In", "1a", 0, 0, 0], ["In", "2i", 0.1361, 0.279, 0.557], ["Sn", "2i", 0.3079, 0.5967, 0.1536]], "relaxed_in": "r²SCAN", "before_relaxation": {"source": "a calculated one from the Alexandria database", "space_group": "P-1", "cell": {"a": 5.709, "b": 5.712, "c": 5.769, "alpha": 99.74, "beta": 100.37, "gamma": 100.13}, "sites": [["Mg", "2i", 0.4265, 0.8504, 0.7162], ["In", "1a", 0, 0, 0], ["In", "2i", 0.1413, 0.2809, 0.5571], ["Sn", "2i", 0.3038, 0.5949, 0.1526]]}}, "values": {"formation_energy_eV_per_atom": -0.012, "energy_above_hull_meV_per_atom": 100, "cohesive_energy_eV_per_atom": 2.46, "band_gap_eV": 0.0, "states_at_fermi_level_per_eV_per_atom": 0.42, "unenhanced_sommerfeld_coefficient_mJ_per_K2_per_mol_of_atoms": 0.99, "density_g_per_cm3": 6.03, "volume_Å3_per_atom": 24.79, "magnetic_order": "none", "formation_energy_with_spin_orbit_eV_per_atom": -0.011, "band_gap_with_spin_orbit_eV": 0.0, "states_at_fermi_level_with_spin_orbit_per_eV_per_atom": 0.42, "dimensions_of_bonding": 3, "is_polar": false, "nearest_neighbours_Å": {"Mg–Sn": 3.14, "In–In": 3.16}, "neighbours": {"Mg": "4 Sn at 3.14 to 3.24 Å, 6 In at 3.21 to 3.32 Å and 2 Mg at 3.30 and 3.46 Å", "In1": "4 In (2 at 3.20 and 2 at 3.39 Å), 4 Sn (2 at 3.21 and 2 at 3.40 Å) and 4 Mg (2 at 3.25 and 2 at 3.28 Å) [cuboctahedron]", "In2": "4 In at 3.16 to 3.39 Å, 4 Sn at 3.21 to 3.46 Å and 4 Mg (1 at 3.21, 2 at 3.23 and 1 at 3.32 Å) [cuboctahedron]", "Sn": "4 Mg at 3.14 to 3.24 Å, 2 Sn at 3.20 and 3.53 Å and 6 In at 3.21 to 3.46 Å [cuboctahedron]"}, "lowest_mixture_of_other_formulas": [{"formula": "Mg2Sn", "space_group": "Fm-3m", "share_of_atoms": 0.429, "formation_energy_eV_per_atom": -0.26, "structure_is_from": "the Materials Project"}, {"formula": "In", "share_of_atoms": 0.429}, {"formula": "Sn", "share_of_atoms": 0.143}], "energy_above_that_mixture_meV_per_atom": 100}, "notes_on_the_results": {"notes": ["No lower state came from starting with parallel or opposed spins."]}, "run_times": {"relaxation_and_ground_state": ["The learned potential PET-MAD, first guess at the structure, which DFT may not use (7 atoms): 13 s on 4 vCPUs (AMD EPYC).", "r²SCAN single point, 5 runs (7 atoms): from 12 s (210 k-points, light settings) to 19 s (60 k-points, spin-polarised) on 4 vCPUs (AMD EPYC), summing to 78 s.", "r²SCAN single point, 8 runs: from 7 s (7 atoms, 210 k-points, spin-polarised, light settings) to 16 s (7 atoms, 588 k-points) on 16 vCPUs (AMD EPYC), summing to 93 s.", "r²SCAN relaxation, 2 runs (7 atoms): 20 s (280 k-points, 8 steps) and 25 s (588 k-points, 5 steps) on 16 vCPUs (AMD EPYC).", "r²SCAN single point with band energies (7 atoms, 280 k-points, bands at 751 k-points): 16 s on 16 vCPUs (AMD EPYC).", "r²SCAN single point with density of states (7 atoms, 120 k-points, 960-point k-mesh for the density of states): 12 s on 16 vCPUs (AMD EPYC).", "r²SCAN+SOC single point with density of states (7 atoms, 120 k-points, 960-point k-mesh for the density of states): 33 s on 16 vCPUs (AMD EPYC).", "Together these used 59 vCPU-minutes."]}}